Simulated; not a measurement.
{"material": "amorphous SiO₂/largely crystalline HfO₂ with an oxide layer of 75% Nb and 25% Mg", "family": "dipole layers between amorphous silica and largely crystalline hafnia", "design": {"dopant": "Mg", "codopant": "Nb", "share": 75}, "added_cations_1e14_per_cm2": {"Mg": 1.81, "Nb": 5.44}, "method": "Learned potentials made this structure. NEP89 quenched the two films, and PET-MAD relaxed them, and then, with every mass set to 25 u, melted the middle of the stack at 5000 K, held it at 3200 K for 4.5 ps, cooled it to 1400 K in 9 ps and then to 100 K, and relaxed it. r²SCAN at 500 eV (PAW, Γ point, dipole correction) then relaxed it for up to 12 steps, towards 0.12 eV/Å. Atoms tagged 0 stayed where the potentials put them, and those tagged 2 moved as one body. The undoped stacks' and crystalline oxides' values were calculated beforehand in the DFT code, with the same PAW files. A threshold shift is the vacuum step of a blank, which is the same stack with a layer of HfO₂, less this stack's.", "check_against_measurements": "This method missed its check: for six elements, differences between mean shifts were 0.32 V off, where 0.25 was allowed and predicting no change gives 0.44. That supports a large change's direction, and not its size. The other quantities are unchecked. No measured shift was compared for Nb.", "limits": "There is no silicon channel, gate metal or fixed charge, and the layer was put at the interface by hand. The potentials have no explicit long-range electrostatics. PET-MAD's energies favour large dipoles more than r²SCAN's do, so it probably exaggerates differences between layers. The slab's free faces can set its gap. The melt's height is fixed by an assumed volume for each oxide, which the added thickness mostly repeats.", "note": "This is one small glass. Its step scatters from glass to glass by 0.6 to 1.2 V, depending on the layer, so only the mean of many is a prediction. A state's shares are as the DFT code divides it among the atoms, and another division would give other shares.", "zero_of_the_shifts": "The blank only adds HfO₂ to HfO₂, which should shift nothing, yet its vacuum step lies 0.26 ± 0.05 V from that of the stack with no layer, for an unknown cause. So the zero of these shifts is unsure by about that much, and those from the blank were mostly more negative than the measured ones. This layer's mean shift is negative from the blank and positive from the stack with no layer, so the calculation doesn't show which way it moves a threshold.", "threshold_shift_of_all_cells_V": {"mean": -0.23, "standard_error": 0.07, "cells": 128, "mean_from_the_stack_with_no_layer": 0.035}, "r2SCAN": {"vacuum_step_hafnia_less_silica_eV": -0.577, "slab_gap_eV": 3.075, "highest_filled_state_shares": {"O": 0.95, "Si": 0.0, "Hf": 0.04, "Nb": 0.0, "Mg": 0.0}, "lowest_empty_state_shares": {"O": 0.3, "Si": 0.02, "Hf": 0.01, "Nb": 0.68, "Mg": 0.0}, "threshold_shift_V": -0.391, "largest_force_left_eV_per_angstrom": 0.597, "dopants": {"Mg": {"effective_coordination_number": 4.28, "oxygen_bond_angstrom": 2.022, "share_of_its_oxygens_on_Si": 0.12, "share_of_its_oxygens_on_Hf": 0.88}, "Nb": {"effective_coordination_number": 4.48, "oxygen_bond_angstrom": 1.913, "share_of_its_oxygens_on_Si": 0.22, "share_of_its_oxygens_on_Hf": 0.67}}, "Si_O_Si_bridges": 44, "oxygens_on_one_Si": 8, "O_O_bonds": 0}, "structure_from_the_learned_potentials": {"cell_angstrom": [10.5, 10.5, 30.0], "elements": "O O O Si O O Si O O Si Si Si O O Si Si O Si O Si O Si Si Si O O Si O Si O O O Si Si O O Si O O Si O O Si O O O O O O O O O O Si O Si Si O O Si O O O O O O O O Si O O O O Hf Hf O O O O O O O O Hf Hf O O Hf O O O Hf O O O O Hf Hf O O O O Hf O Hf O O O Hf O Hf Hf O O O O O Hf Hf Hf O O O Hf Hf O O Hf O Hf O O O Hf O Hf O O O O Hf O Hf O O Nb O Mg Nb O O O O O Nb Nb O O O O O O Nb O O O Mg O Nb", "tags": "0110111100111100010000100000110111010111101111010000110011100111100010102121122122212112121111111122221112222122121112211221221112222211211222111111111111111111111111111", "positions_angstrom": [[9.99, 1.163, 5.643], [6.565, 1.461, 10.877], [3.638, 8.346, 13.415], [6.334, 0.602, 7.432], [10.442, 8.447, 9.618], [6.781, 5.394, 13.098], [6.489, 4.148, 14.112], [2.292, 2.882, 12.745], [8.33, 4.993, 8.135], [7.31, 4.896, 9.399], [0.108, 1.953, 9.645], [4.16, 9.053, 9.818], [7.81, 9.731, 11.177], [0.228, 5.459, 9.739], [10.016, 8.405, 8.023], [2.273, 7.023, 7.253], [2.165, 5.665, 6.355], [7.806, 6.036, 12.021], [5.89, 4.426, 8.719], [10.462, 2.546, 6.432], [2.137, 4.033, 8.424], [7.879, 7.685, 6.209], [2.292, 7.194, 13.025], [8.198, 4.75, 6.518], [9.816, 9.944, 7.522], [5.176, 10.099, 6.88], [4.969, 8.501, 7.102], [7.59, 0.715, 6.414], [7.769, 9.031, 12.629], [7.145, 6.089, 10.501], [8.616, 7.689, 7.647], [2.762, 5.669, 13.186], [9.707, 4.516, 10.646], [1.189, 8.714, 10.639], [2.608, 6.528, 8.778], [8.242, 3.863, 10.218], [9.007, 10.452, 6.197], [0.003, 3.158, 10.745], [2.464, 4.461, 10.767], [7.716, 0.508, 10.18], [4.085, 2.437, 10.911], [3.49, 7.952, 6.658], [4.827, 9.142, 12.59], [4.742, 8.378, 11.173], [9.254, 1.046, 9.976], [6.279, 9.027, 13.292], [8.546, 9.016, 5.446], [7.495, 2.949, 13.594], [6.987, 0.029, 8.798], [0.841, 7.789, 7.302], [8.214, 6.169, 5.676], [1.482, 3.083, 6.071], [1.554, 10.414, 14.489], [4.966, 1.112, 10.994], [6.249, 7.796, 6.364], [5.566, 3.624, 7.32], [1.854, 5.216, 9.489], [10.212, 9.691, 17.148], [1.678, 1.699, 10.165], [2.477, 4.132, 6.839], [10.492, 2.224, 8.014], [4.94, 3.664, 13.993], [4.561, 0.119, 9.775], [2.524, 9.102, 9.789], [10.284, 5.775, 17.805], [5.664, 2.043, 7.633], [4.088, 3.887, 6.692], [4.992, 8.235, 8.691], [2.51, 2.848, 11.143], [6.736, 4.058, 6.272], [1.691, 7.429, 11.529], [9.41, 3.754, 6.088], [3.529, 0.446, 22.541], [7.097, 0.564, 20.119], [2.116, 5.703, 23.025], [0.084, 1.877, 17.635], [2.685, 9.104, 20.807], [8.737, 2.204, 24.505], [8.739, 9.2, 24.506], [9.863, 5.796, 20.593], [1.001, 0.453, 22.74], [6.252, 3.954, 22.741], [0.679, 9.204, 24.552], [6.217, 5.811, 19.156], [10.033, 0.452, 24.132], [7.908, 2.088, 16.142], [5.09, 7.58, 18.92], [2.117, 9.203, 23.026], [1.668, 7.882, 16.744], [8.738, 5.704, 24.508], [2.51, 6.528, 18.7], [8.627, 4.054, 20.439], [7.57, 2.375, 20.925], [9.252, 0.546, 19.428], [7.393, 5.69, 20.883], [2.408, 3.896, 18.857], [3.574, 0.459, 20.316], [2.785, 8.831, 15.404], [8.78, 7.447, 22.548], [3.487, 9.201, 24.499], [8.781, 0.448, 22.549], [0.679, 2.204, 24.553], [0.974, 5.259, 19.38], [3.012, 10.438, 16.471], [8.534, 5.482, 16.67], [6.253, 0.455, 22.74], [3.528, 3.95, 22.542], [1.0, 3.953, 22.737], [4.78, 7.453, 24.127], [10.415, 3.438, 19.847], [7.369, 9.204, 23.033], [2.115, 2.204, 23.025], [5.327, 10.165, 19.806], [5.927, 2.203, 24.554], [9.173, 7.278, 16.13], [2.188, 5.705, 20.983], [2.191, 2.154, 20.93], [4.78, 0.452, 24.126], [10.033, 3.952, 24.131], [0.552, 1.534, 19.54], [4.73, 5.6, 20.538], [1.002, 7.452, 22.739], [6.254, 7.454, 22.742], [3.74, 3.752, 20.393], [4.78, 3.953, 24.126], [5.927, 5.702, 24.554], [4.797, 2.148, 20.354], [8.774, 0.658, 17.369], [7.771, 9.14, 20.886], [7.367, 2.204, 23.032], [3.486, 2.201, 24.496], [3.488, 5.704, 24.497], [0.68, 5.702, 24.552], [10.033, 7.452, 24.131], [7.094, 1.447, 18.37], [3.441, 7.263, 20.31], [3.53, 7.449, 22.541], [4.716, 8.408, 16.064], [7.83, 7.273, 18.938], [8.778, 3.951, 22.549], [7.368, 5.704, 23.034], [5.927, 9.205, 24.553], [1.496, 1.144, 16.296], [10.004, 1.006, 15.357], [9.981, 1.835, 13.057], [3.088, 4.04, 14.253], [5.121, 4.308, 18.312], [6.574, 3.127, 17.435], [9.008, 2.619, 14.695], [6.637, 6.543, 16.996], [9.581, 4.234, 15.362], [4.589, 0.237, 12.355], [8.197, 7.508, 12.473], [3.239, 5.129, 15.706], [8.867, 7.551, 20.411], [6.022, 8.268, 17.328], [2.188, 0.675, 18.834], [0.687, 9.832, 11.747], [8.874, 9.72, 13.6], [6.898, 4.446, 15.657], [1.398, 7.784, 14.188], [9.27, 5.296, 11.995], [10.472, 7.879, 17.374], [10.34, 8.097, 19.4], [7.334, 9.561, 17.181], [7.83, 4.465, 18.466], [3.415, 5.065, 17.577], [2.224, 2.719, 15.419], [0.037, 0.115, 13.386]]}, "structure_after_r2SCAN": {"cell_angstrom": [10.5, 10.5, 30.0], "elements": "O O O Si O O Si O O Si Si Si O O Si Si O Si O Si O Si Si Si O O Si O Si O O O Si Si O O Si O O Si O O Si O O O O O O O O O O Si O Si Si O O Si O O O O O O O O Si O O O O Hf Hf O O O O O O O O Hf Hf O O Hf O O O Hf O O O O Hf Hf O O O O Hf O Hf O O O Hf O Hf Hf O O O O O Hf Hf Hf O O O Hf Hf O O Hf O Hf O O O Hf O Hf O O O O Hf O Hf O O Nb O Mg Nb O O O O O Nb Nb O O O O O O Nb O O O Mg O Nb", "tags": "0110111100111100010000100000110111010111101111010000110011100111100010102121122122212112121111111122221112222122121112211221221112222211211222111111111111111111111111111", "positions_angstrom": [[9.99, 1.163, 5.643], [6.562, 1.475, 10.858], [3.632, 8.393, 13.453], [6.334, 0.602, 7.432], [10.432, 8.436, 9.611], [6.775, 5.459, 13.109], [6.443, 4.149, 14.028], [2.256, 2.857, 12.714], [8.33, 4.993, 8.135], [7.31, 4.896, 9.399], [0.105, 1.953, 9.641], [4.143, 9.054, 9.809], [7.793, 9.738, 11.161], [0.232, 5.459, 9.748], [10.016, 8.405, 8.023], [2.273, 7.023, 7.253], [2.165, 5.665, 6.355], [7.815, 6.042, 12.018], [5.89, 4.426, 8.719], [10.462, 2.546, 6.432], [2.137, 4.033, 8.424], [7.879, 7.685, 6.209], [2.278, 7.278, 13.057], [8.198, 4.75, 6.518], [9.816, 9.944, 7.522], [5.176, 10.099, 6.88], [4.969, 8.501, 7.102], [7.59, 0.715, 6.414], [7.766, 9.018, 12.602], [7.15, 6.079, 10.501], [8.616, 7.689, 7.647], [2.748, 5.745, 13.139], [9.706, 4.507, 10.645], [1.178, 8.745, 10.62], [2.608, 6.528, 8.778], [8.25, 3.852, 10.196], [9.007, 10.452, 6.197], [0.012, 3.155, 10.744], [2.477, 4.461, 10.758], [7.712, 0.519, 10.176], [4.08, 2.434, 10.892], [3.49, 7.952, 6.658], [4.82, 9.145, 12.587], [4.681, 8.374, 11.178], [9.246, 1.055, 9.964], [6.277, 8.984, 13.261], [8.546, 9.016, 5.446], [7.425, 2.971, 13.446], [6.987, 0.029, 8.798], [0.841, 7.789, 7.302], [8.214, 6.169, 5.676], [1.482, 3.083, 6.071], [1.557, 10.456, 14.39], [4.968, 1.117, 10.988], [6.249, 7.796, 6.364], [5.566, 3.624, 7.32], [1.854, 5.215, 9.489], [10.04, 9.36, 16.994], [1.678, 1.698, 10.134], [2.477, 4.132, 6.839], [10.492, 2.224, 8.014], [4.898, 3.687, 13.82], [4.561, 0.112, 9.777], [2.508, 9.108, 9.745], [10.221, 5.522, 17.744], [5.664, 2.043, 7.633], [4.088, 3.887, 6.692], [4.992, 8.235, 8.691], [2.506, 2.841, 11.121], [6.736, 4.058, 6.272], [1.678, 7.506, 11.56], [9.41, 3.754, 6.088], [3.395, -0.119, 22.429], [7.061, 0.09, 19.834], [1.983, 5.137, 22.914], [0.047, 1.538, 17.59], [2.647, 8.555, 20.705], [8.604, 1.639, 24.394], [8.605, 8.635, 24.395], [9.716, 5.327, 20.469], [0.868, -0.112, 22.629], [6.119, 3.389, 22.629], [0.546, 8.638, 24.441], [6.072, 5.346, 19.084], [9.899, -0.113, 24.021], [7.697, 1.723, 15.91], [4.992, 7.114, 19.147], [1.984, 8.637, 22.914], [1.764, 7.864, 16.824], [8.604, 5.139, 24.396], [2.362, 6.008, 18.585], [8.457, 3.524, 20.325], [7.444, 1.811, 20.813], [9.161, 0.139, 19.307], [7.183, 5.038, 20.803], [2.287, 3.342, 18.702], [3.469, -0.123, 20.163], [2.787, 8.885, 15.481], [8.647, 6.882, 22.436], [3.354, 8.635, 24.387], [8.647, -0.117, 22.438], [0.545, 1.638, 24.442], [0.828, 4.736, 19.257], [2.985, 10.6, 16.375], [8.333, 5.4, 16.761], [6.12, -0.11, 22.628], [3.394, 3.385, 22.431], [0.866, 3.387, 22.626], [4.647, 6.887, 24.016], [10.298, 2.956, 19.799], [7.235, 8.638, 22.922], [1.982, 1.638, 22.914], [5.26, 9.618, 19.25], [5.793, 1.638, 24.442], [9.162, 7.058, 16.095], [2.013, 5.107, 20.865], [2.107, 1.608, 20.811], [4.646, -0.114, 24.014], [9.899, 3.387, 24.02], [0.476, 1.056, 19.47], [4.543, 4.994, 20.436], [0.869, 6.887, 22.628], [6.12, 6.889, 22.631], [3.619, 3.164, 20.268], [4.647, 3.387, 24.015], [5.794, 5.137, 24.443], [4.698, 1.538, 20.182], [8.734, 0.392, 17.214], [7.628, 8.622, 20.737], [7.234, 1.639, 22.921], [3.352, 1.636, 24.384], [3.354, 5.139, 24.386], [0.547, 5.136, 24.44], [9.899, 6.887, 24.02], [7.108, 1.232, 18.241], [3.292, 6.673, 20.238], [3.396, 6.883, 22.429], [4.637, 8.467, 16.26], [7.947, 6.627, 18.881], [8.644, 3.386, 22.438], [7.234, 5.138, 22.923], [5.794, 8.64, 24.442], [1.446, 1.242, 16.099], [9.962, 0.942, 15.285], [9.908, 1.834, 13.019], [3.077, 4.123, 14.152], [5.017, 3.855, 18.168], [6.494, 2.818, 17.245], [8.838, 2.53, 14.646], [6.394, 6.426, 17.153], [9.429, 4.036, 15.466], [4.609, 0.242, 12.351], [8.244, 7.518, 12.414], [3.396, 5.118, 15.635], [8.895, 7.134, 20.328], [5.776, 8.216, 17.666], [2.039, 0.031, 18.833], [0.659, 9.891, 11.679], [8.849, 9.719, 13.579], [6.821, 4.328, 15.598], [1.393, 7.815, 14.247], [9.262, 5.272, 11.996], [10.512, 7.613, 17.331], [10.341, 7.814, 19.35], [7.318, 9.259, 17.574], [7.731, 4.06, 18.353], [3.301, 4.583, 17.461], [2.137, 2.884, 15.378], [0.005, 0.133, 13.331]]}, "run_times": ["melt and quench of 2 cells with the learned potential PET-MAD, 64 runs (169 atoms): 3,470 to 7,090 s each on 4 vCPUs (AMD EPYC, Intel Xeon).", "r²SCAN relaxation, 128 runs (169 atoms): 114 to 1,054 s each on 16 vCPUs (AMD EPYC, Intel Xeon).", "HSE06 single point, 4 runs (169 atoms): 475 to 845 s each on 16 vCPUs (AMD EPYC, Intel Xeon)."]}